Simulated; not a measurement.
{"formula": "FeCoP", "space_group": "Pnma", "property": "shifts of the vibrations at Γ with pressure", "method": {"name": "harmonic modes at Γ, from force constants by displacements in r²SCAN, in cells with 2% less and more volume, with the shape and atoms relaxed, in the same magnetic order", "program": "The DFT code, with our own scripts for the modes and their slopes", "known_error": "In our only test on a metal, Sb, the slope was nearly twice the measured one, while in 14 insulators without moments, half of 62 measured slopes, all under 10 cm⁻¹ per GPa, were met within 0.4."}, "notes": ["A Grüneisen parameter is −d ln ν/d ln V, and a slope is that times the frequency over the bulk modulus, both at zero pressure and 0 K.", "In our tests, two codes' Grüneisen parameters differed by up to 0.15 for lines above 170 cm⁻¹, and mostly by up to 0.4 for those from 90 to 150, and none under 90 was compared. For a line near 90 cm⁻¹ that pressure softens fast, they were −5.9 and −4.4.", "In our tests on 20 non-magnetic metals in r²SCAN, 1.5 times the k-points along each axis changed the highest line's Grüneisen parameter by 3% or less in 18, and by 10 and 14% in the other two.", "The k-points can move a metal's low modes far: in our tests a denser mesh raised one by half in one metal, and made a large imaginary one real in another.", "The remaining notes are on the crystal's structure and ground state.", "r²SCAN can give a metal moments that are too large, or that the real one lacks, and can choose the wrong order."], "caution": "Some of these results are doubtful; see the notes after them.", "structure": {"cell": {"a": 5.761, "b": 3.473, "c": 6.454}, "sites": [["Fe", "4c", 0.035, 0.25, 0.1608], ["Co", "4c", 0.1389, 0.25, 0.5655], ["P", "4c", 0.2613, 0.25, 0.8775]], "relaxed_in": "r²SCAN", "starting_structure": "a calculated one from the Materials Project"}, "values": {"highest_mode_slope_cm-1_per_GPa": 2.9, "highest_mode_gruneisen_parameter": 1.09, "least_gruneisen_parameter_of_modes_from_50_cm-1": 1.09, "modes": [{"frequency_cm-1": 137, "symmetry": "B1u", "allowed_in": "infrared", "gruneisen_parameter": 2.0, "slope_cm-1_per_GPa": 1.6, "kinetic_energy_and_motion": "Fe 61%, Co 29%"}, {"frequency_cm-1": 153, "symmetry": "Au", "allowed_in": "neither Raman nor infrared", "gruneisen_parameter": 2.1, "slope_cm-1_per_GPa": 1.8, "kinetic_energy_and_motion": "Fe 42%, Co 42%, P 16%"}, {"frequency_cm-1": 171, "symmetry": "B3u", "allowed_in": "infrared", "gruneisen_parameter": 2.33, "slope_cm-1_per_GPa": 2.2, "kinetic_energy_and_motion": "Fe 84%"}, {"frequency_cm-1": 178, "symmetry": "Ag", "allowed_in": "Raman", "gruneisen_parameter": 2.89, "slope_cm-1_per_GPa": 2.8, "kinetic_energy_and_motion": "Fe 40%, Co 30%, P 30%"}, {"frequency_cm-1": 187, "symmetry": "B2g", "allowed_in": "Raman", "gruneisen_parameter": 2.41, "slope_cm-1_per_GPa": 2.5, "kinetic_energy_and_motion": "Fe 88%"}, {"frequency_cm-1": 199, "symmetry": "Au", "allowed_in": "neither Raman nor infrared", "gruneisen_parameter": 2.38, "slope_cm-1_per_GPa": 2.6, "kinetic_energy_and_motion": "Fe 57%, Co 36%"}, {"frequency_cm-1": 202, "symmetry": "B1g", "allowed_in": "Raman", "gruneisen_parameter": 2.64, "slope_cm-1_per_GPa": 2.9, "kinetic_energy_and_motion": "Fe 88%"}, {"frequency_cm-1": 203, "symmetry": "B2g", "allowed_in": "Raman", "gruneisen_parameter": 3.54, "slope_cm-1_per_GPa": 4.0, "kinetic_energy_and_motion": "Fe 90%"}, {"frequency_cm-1": 204, "symmetry": "Ag", "allowed_in": "Raman", "gruneisen_parameter": 2.45, "slope_cm-1_per_GPa": 2.7, "kinetic_energy_and_motion": "Fe 86%"}, {"frequency_cm-1": 207, "symmetry": "Ag", "allowed_in": "Raman", "gruneisen_parameter": 1.4, "slope_cm-1_per_GPa": 1.6, "kinetic_energy_and_motion": "Co 54%, Fe 44%"}, {"frequency_cm-1": 216, "symmetry": "B3g", "allowed_in": "Raman", "gruneisen_parameter": 2.71, "slope_cm-1_per_GPa": 3.2, "kinetic_energy_and_motion": "Fe 83%"}, {"frequency_cm-1": 230, "symmetry": "B1u", "allowed_in": "infrared", "gruneisen_parameter": 2.26, "slope_cm-1_per_GPa": 2.9, "kinetic_energy_and_motion": "Fe 43%, Co 43%"}, {"frequency_cm-1": 236, "symmetry": "B2u", "allowed_in": "infrared", "gruneisen_parameter": 2.89, "slope_cm-1_per_GPa": 3.8, "kinetic_energy_and_motion": "Fe 61%, Co 32%; stretches Fe–P"}, {"frequency_cm-1": 240, "symmetry": "B3u", "allowed_in": "infrared", "gruneisen_parameter": 1.78, "slope_cm-1_per_GPa": 2.4, "kinetic_energy_and_motion": "Co 53%, Fe 40%"}, {"frequency_cm-1": 242, "symmetry": "B3g", "allowed_in": "Raman", "gruneisen_parameter": 1.64, "slope_cm-1_per_GPa": 2.2, "kinetic_energy_and_motion": "Co 48%, P 36%, Fe 17%"}, {"frequency_cm-1": 255, "symmetry": "B1g", "allowed_in": "Raman", "gruneisen_parameter": 1.1, "slope_cm-1_per_GPa": 1.5, "kinetic_energy_and_motion": "Co 50%, P 46%"}, {"frequency_cm-1": 256, "symmetry": "B2g", "allowed_in": "Raman", "gruneisen_parameter": 1.71, "slope_cm-1_per_GPa": 2.4, "kinetic_energy_and_motion": "Co 89%"}, {"frequency_cm-1": 268, "symmetry": "Ag", "allowed_in": "Raman", "gruneisen_parameter": 1.69, "slope_cm-1_per_GPa": 2.5, "kinetic_energy_and_motion": "Co 59%, P 28%"}, {"frequency_cm-1": 268, "symmetry": "B1u", "allowed_in": "infrared", "gruneisen_parameter": 1.89, "slope_cm-1_per_GPa": 2.8, "kinetic_energy_and_motion": "Co 54%, Fe 45%"}, {"frequency_cm-1": 289, "symmetry": "B3u", "allowed_in": "infrared", "gruneisen_parameter": 1.81, "slope_cm-1_per_GPa": 2.9, "kinetic_energy_and_motion": "Co 74%, Fe 26%"}, {"frequency_cm-1": 320, "symmetry": "B2g", "allowed_in": "Raman", "gruneisen_parameter": 1.4, "slope_cm-1_per_GPa": 2.5, "kinetic_energy_and_motion": "Co 87%"}, {"frequency_cm-1": 350, "symmetry": "B3u", "allowed_in": "infrared", "gruneisen_parameter": 1.1, "slope_cm-1_per_GPa": 2.1, "kinetic_energy_and_motion": "P 79%; stretches Fe–P"}, {"frequency_cm-1": 361, "symmetry": "Ag", "allowed_in": "Raman", "gruneisen_parameter": 1.59, "slope_cm-1_per_GPa": 3.2, "kinetic_energy_and_motion": "P 61%, Co 23%, Fe 17%; stretches Fe–P"}, {"frequency_cm-1": 369, "symmetry": "B1u", "allowed_in": "infrared", "gruneisen_parameter": 1.12, "slope_cm-1_per_GPa": 2.3, "kinetic_energy_and_motion": "P 78%; stretches Fe–P"}, {"frequency_cm-1": 372, "symmetry": "Au", "allowed_in": "neither Raman nor infrared", "gruneisen_parameter": 1.67, "slope_cm-1_per_GPa": 3.4, "kinetic_energy_and_motion": "P 77%, Co 22%; stretches Co–P and Fe–P"}, {"frequency_cm-1": 379, "symmetry": "B2u", "allowed_in": "infrared", "gruneisen_parameter": 1.49, "slope_cm-1_per_GPa": 3.1, "kinetic_energy_and_motion": "P 72%, Co 28%; stretches Co–P and Fe–P"}, {"frequency_cm-1": 384, "symmetry": "B2g", "allowed_in": "Raman", "gruneisen_parameter": 2.04, "slope_cm-1_per_GPa": 4.3, "kinetic_energy_and_motion": "P 86%; stretches Fe–P"}, {"frequency_cm-1": 398, "symmetry": "B1g", "allowed_in": "Raman", "gruneisen_parameter": 1.68, "slope_cm-1_per_GPa": 3.7, "kinetic_energy_and_motion": "P 54%, Co 39%; stretches Co–P and Fe–P"}, {"frequency_cm-1": 400, "symmetry": "B3g", "allowed_in": "Raman", "gruneisen_parameter": 1.54, "slope_cm-1_per_GPa": 3.4, "kinetic_energy_and_motion": "P 59%, Co 41%; stretches Co–P"}, {"frequency_cm-1": 452, "symmetry": "B3u", "allowed_in": "infrared", "gruneisen_parameter": 1.28, "slope_cm-1_per_GPa": 3.2, "kinetic_energy_and_motion": "P 88%; stretches Co–P"}, {"frequency_cm-1": 456, "symmetry": "B1u", "allowed_in": "infrared", "gruneisen_parameter": 1.32, "slope_cm-1_per_GPa": 3.3, "kinetic_energy_and_motion": "P 75%, Co 24%; stretches Co–P"}, {"frequency_cm-1": 464, "symmetry": "Ag", "allowed_in": "Raman", "gruneisen_parameter": 1.33, "slope_cm-1_per_GPa": 3.4, "kinetic_energy_and_motion": "P 72%, Co 27%; stretches Co–P"}, {"frequency_cm-1": 481, "symmetry": "B2g", "allowed_in": "Raman", "gruneisen_parameter": 1.09, "slope_cm-1_per_GPa": 2.9, "kinetic_energy_and_motion": "P 92%; stretches Co–P"}], "bulk_modulus_GPa": 182, "percent_change_of_axes_for_1_percent_of_volume": {"a": 0.59, "b": 0.27, "c": 0.14}}, "ground_state": {"method": "r²SCAN", "program": "dft", "energy_above_hull_meV_per_atom": 0, "magnetic_order": "ferromagnetic"}, "notes_on_the_results": {"notes": ["If it's really a metal, free electrons largely hide the infrared lines.", "A separate calculation of its harmonic spectrum, by frozen waves, found no imaginary mode at its own wavevectors."]}, "run_times": {"this_property": ["r²SCAN relaxation in a fixed cell, 8 runs (12 atoms, 720 k-points, spin-polarised): from 29 s (2 steps) to 52 s (4 steps) on 16 vCPUs (AMD EPYC), summing to 5.8 min.", "r²SCAN finite-difference Γ-point phonons with their ground state, 3 runs (12 atoms, 720 k-points, spin-polarised): 19 to 21 min each on 16 vCPUs (AMD EPYC), summing to 58 min.", "Together these used 17 vCPU-hours."]}}